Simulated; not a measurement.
{"material": "amorphous Sb₃₃Ge₁₇S₅₀", "nominal_atomic_percent": {"Ge": 17.0, "S": 50.0, "Sb": 33.0}, "how_its_cells_were_made": "A learned potential (a NEP) cooled 6 melts of about 100 atoms (starting temperature 1200 K) at 0.7 K/ps, under 0.3 GPa, and another, PET-MAD, annealed them. VASP, in r²SCAN+rVV10 without spin, then relaxed each glass's atoms and volume at 0 K. The melts were cooled under a load, which was chosen to bring six trial glasses near their measured densities. So fast a quench leaves more disorder than a real glass has, and the composition may really crystallise or unmix.", "cell": "Number 4 of 6. One cell's values scatter about the glass's.", "atoms_in_the_cell": {"Ge": 17, "S": 51, "Sb": 34}, "structure": {"method": "A learned potential's quench, last relaxed in r²SCAN+rVV10 by our DFT code.", "cubic_cell_side_angstrom": 14.133, "positions_angstrom": {"Ge": [[11.83, 6.45, 2.52], [4.98, 5.86, 0.06], [2.64, 6.94, 11.72], [10.36, 7.61, 9.23], [6.89, 3.05, 12.87], [1.16, 13.6, 2.88], [10.85, 6.6, 5.96], [1.81, 11.99, 0.08], [10.72, 0.14, 9.05], [13.15, 10.6, 13.4], [8.98, 8.97, 12.28], [11.07, 11.18, 10.27], [4.61, 12.93, 12.48], [1.91, 11.4, 5.58], [1.96, 10.66, 10.84], [13.37, 0.47, 4.11], [10.3, 11.18, 0.4]], "S": [[7.02, 3.01, 1.11], [14.02, 6.46, 3.4], [6.75, 9.42, 12.63], [9.87, 8.47, 5.11], [9.76, 5.95, 7.85], [8.58, 8.7, 9.89], [12.6, 2.7, 12.02], [0.74, 11.56, 2.02], [7.95, 11.42, 7.07], [6.29, 9.75, 4.59], [11.37, 13.16, 1.12], [11.84, 8.93, 8.09], [8.64, 0.5, 9.73], [11.03, 13.03, 7.18], [5.44, 13.55, 8.97], [11.51, 2.08, 8.36], [5.82, 6.41, 1.97], [11.93, 5.48, 0.48], [5.16, 9.66, 8.2], [0.54, 6.48, 12.39], [11.31, 6.85, 11.12], [3.76, 0.78, 11.89], [2.53, 8.4, 10.09], [2.79, 13.1, 4.37], [13.02, 10.04, 11.12], [12.63, 8.55, 0.14], [13.56, 4.69, 9.27], [2.21, 4.92, 5.49], [3.06, 8.62, 2.79], [5.6, 3.62, 4.49], [4.01, 12.36, 0.47], [11.22, 2.16, 1.27], [4.23, 11.17, 11.22], [12.04, 13.33, 10.59], [0.99, 1.6, 9.43], [8.22, 11.61, 1.32], [1.44, 10.02, 13.21], [14.07, 0.85, 6.21], [6.78, 13.36, 12.45], [3.67, 4.07, 0.11], [6.76, 5.56, 12.85], [7.2, 4.32, 9.84], [9.32, 3.28, 12.7], [2.45, 11.85, 7.71], [13.77, 11.51, 5.56], [3.71, 5.12, 10.96], [9.68, 11.37, 12.21], [13.48, 2.71, 3.71], [3.73, 7.66, 13.56], [5.21, 6.09, 7.54], [7.93, 0.78, 5.58]], "Sb": [[5.9, 6.26, 10.42], [2.12, 1.11, 1.01], [1.78, 13.92, 10.84], [7.35, 12.53, 10.17], [5.93, 0.13, 4.3], [0.01, 3.08, 1.4], [13.24, 7.24, 6.88], [3.85, 1.99, 5.27], [2.39, 8.75, 5.13], [4.2, 2.47, 8.1], [4.31, 5.7, 4.15], [2.42, 4.73, 2.1], [11.34, 3.78, 10.16], [8.84, 7.64, 1.16], [9.82, 4.2, 0.83], [13.58, 7.56, 10.39], [4.95, 11.92, 7.21], [6.77, 9.63, 0.92], [11.02, 13.19, 3.64], [7.13, 9.08, 6.89], [8.23, 6.98, 3.9], [10.03, 0.76, 13.76], [6.58, 3.98, 7.4], [13.49, 13.03, 7.55], [11.18, 9.06, 2.08], [1.43, 7.37, 1.39], [7.64, 0.65, 1.44], [7.67, 11.82, 4.63], [0.6, 3.42, 11.05], [0.24, 13.98, 13.32], [9.42, 1.46, 3.67], [2.88, 5.08, 7.82], [13.7, 8.79, 4.5], [10.29, 4.86, 4.07]]}}, "density": {"method": "The volume that VASP's r²SCAN+rVV10 gave after the learned potential's quench.", "known_error": "It was about 4% under the measured density in 32 chalcogenide glasses and films.", "g_per_cm3": 4.12}, "thermal_conductivity": {"method": "Calculated by the harmonic theory of Allen and Feldman, in r²SCAN+rVV10 without spin, by our plane-wave PAW DFT code. That relaxed the cell's atoms again at its volume, to 0.003 eV/Å, and found its force constants by perturbation theory, at 300 eV and Γ. They were interpolated to 4×4×4 wavevectors, with the long-ranged forces of the Born charges. A mode's diffusivity sums its couplings to the others by the heat flux, and we gave that sum's delta function a Gaussian's standard deviation of 0.48 meV, which is four spacings of the lower half of the modes. The modes have Bose–Einstein statistics, and the structure is frozen at every temperature. Anharmonicity, the long free paths of sound waves, any electrons' heat and a film's interfaces are left out.", "known_error": "It usually reads low, and it failed its check on changes. For about 35 chalcogenide glasses and films at room temperature, it gave a median of about 0.75 of the measured value, and 0.6 to 1.15 for eight in ten. Most bulk selenides read about 0.7, as did Ge₂Sb₂Te₅, the best-measured film, while one laboratory's films and two Te-rich glasses mostly read high. It followed the changes among bulk Ge–Ga–Se glasses, but among like tellurides it did worse than assuming none. Other temperatures are unchecked, and many such glasses soften or crystallise below 600 K.", "at_300_k_w_per_m_k": 0.18, "along_x_y_and_z_at_300_k_w_per_m_k": [0.179, 0.168, 0.193], "by_temperature_w_per_m_k": {"100 K": 0.15, "150 K": 0.166, "200 K": 0.173, "250 K": 0.177, "300 K": 0.18, "400 K": 0.183, "500 K": 0.184, "600 K": 0.185}}, "dielectric_response": {"method": "Perturbation theory in r²SCAN+rVV10 by our DFT code, on one shifted k-point, with the ions' part from the harmonic modes at Γ. One soft mode can dominate that part in a cell.", "known_error": "These weren't checked against measurements, and defect levels in a quenched cell's gap can inflate them. In 99 chalcogenide cells the electronic constant was a median 6% above that of a method in VASP, and the static one 9%. In this cell, the program warned that the k-points may be too few for this response.", "electronic_dielectric_constant": 10.1, "static_dielectric_constant": 21.0, "mean_born_charges_e": {"Ge": 2.39, "S": -2.07, "Sb": 1.91}}, "run_times": ["r²SCAN+rVV10 relaxation, perturbation theory with a field and Allen–Feldman sums in our DFT code (102 atoms): 716 s on 16 vCPUs (AMD EPYC)."]}